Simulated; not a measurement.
{"series": "Al(CH3CH(CH2)CH3)3Cl* + RuCl(CO)3* → Al(CH3CH(CH2)CH3)2Cl* + Ru(CH3CH(CH2)CH3)Cl(CO)3* (CH3CH(CH2)CH3 is isobutyl, C4H9), on the clean faces of conductors", "what_changes": "the face", "about": "These values are gathered from the members' own records, and the series may have further members that aren't given here. A pair of members is compared in the methods that have both. The methods disagree on it if two put it in opposite orders, each by more than any stated margin, and it's otherwise too close to tell if one is within that margin. Signs are counted likewise. A percentage is null where the mean size is within the margin. Agreement between methods doesn't show that they're right.", "quantities": [{"quantity": "the reaction's energy, in eV", "methods_and_checks": ["Plane-wave PAW DFT. rev-vdW-DF2 made the structures and vibrations, from starts that learned potentials proposed, and r²SCAN+rVV10, optB88-vdW and RPBE are single points on those structures. optB88-vdW is close kin to rev-vdW-DF2, so their agreement shows little, and RPBE has no dispersion, so it binds large fragments too weakly. A star marks what is adsorbed. Each fragment is alone in its cell on a clean face, where a film that grows is crowded and rough. Energies are electronic, with no zero-point energy unless they say so. Against 9 binding energies of H, O and small molecules on Ru, Rh and Ir, derived from measurements, the mean absolute error was 0.33 eV (29% of the mean size) in rev-vdW-DF2, 0.49 (43%) in r²SCAN+rVV10, 0.33 (29%) in optB88-vdW and 0.29 (25%) in RPBE. In rev-vdW-DF2, all of them were too strong. RPBE's error is mostly that of NH₃ and two alkanes, which it binds too weakly or not at all. In rev-vdW-DF2, 7 differences between them of over 0.2 eV (0.61 on average) were 25% off, and 100% had the right sign. So rev-vdW-DF2 missed our pass mark (0.2 eV and 25%, with differences under 50% off and 85% right in sign). Trends between faces are barely tested. No measured case had a halogen, a precursor or a large ligand, or was on Mo or a compound. In all 26 whole reactions that were checked against tabulated enthalpies (of metal halides, carbonyls and RuO₄), all four methods put the way from the gaseous precursor to the film too far uphill, by a mean 1.6 to 1.9 eV a molecule (47% to 57% of the mean size). Their spread doesn't show this error, and how it's shared among the steps is unknown."], "members": [{"member": "RuAl(100)", "rev-vdW-DF2": 0.35, "r²SCAN+rVV10": 0.3, "optB88-vdW": 0.34, "RPBE": 0.47}, {"member": "RuAl(110)", "note": "Ru(CH3CH(CH2)CH3)Cl(CO)3* has a ligand that touches its Ru only by another atom than the usual C, which is 2.55 Å away.", "rev-vdW-DF2": -1.08, "r²SCAN+rVV10": -1.21, "optB88-vdW": -0.93, "RPBE": -1.04}], "agreement": {"margin": 0.05, "all methods but RPBE": {"on_each_member's_sign": {"agree": 2, "disagree": 0}, "on_each_pair's_order": {"agree": 1, "disagree": 0}}, "all methods": {"on_each_member's_sign": {"agree": 2, "disagree": 0}, "on_each_pair's_order": {"agree": 1, "disagree": 0}}, "r²SCAN+rVV10 against rev-vdW-DF2": {"on_each_member's_sign": {"agree": 2, "disagree": 0}, "on_each_pair's_order": {"agree": 1, "disagree": 0}, "mean_difference": -0.09, "mean_absolute_difference_as_percent_of_the_mean_size": 12.6, "mean_absolute_difference_in_changes_between_members_as_percent_of_their_mean_size": 5.6}, "optB88-vdW against rev-vdW-DF2": {"on_each_member's_sign": {"agree": 2, "disagree": 0}, "on_each_pair's_order": {"agree": 1, "disagree": 0}, "mean_difference": 0.07, "mean_absolute_difference_as_percent_of_the_mean_size": 11.2, "mean_absolute_difference_in_changes_between_members_as_percent_of_their_mean_size": 11.2}, "RPBE against rev-vdW-DF2": {"on_each_member's_sign": {"agree": 2, "disagree": 0}, "on_each_pair's_order": {"agree": 1, "disagree": 0}, "mean_difference": 0.08, "mean_absolute_difference_as_percent_of_the_mean_size": 11.2, "mean_absolute_difference_in_changes_between_members_as_percent_of_their_mean_size": 5.6}}}, {"quantity": "the barrier, as the rise from the reactants to the highest of them, the top and the products, in eV", "methods_and_checks": ["Plane-wave PAW DFT. rev-vdW-DF2 made the structures and vibrations, from starts that learned potentials proposed, and r²SCAN+rVV10, optB88-vdW and RPBE are single points on those structures. optB88-vdW is close kin to rev-vdW-DF2, so their agreement shows little, and RPBE has no dispersion, so it binds large fragments too weakly. A star marks what is adsorbed. Each fragment is alone in its cell on a clean face, where a film that grows is crowded and rough. Energies are electronic, with no zero-point energy unless they say so. Against 15 barriers of small molecules on Ru, Rh, Ir and NiAl, derived from measurements (three are those of functionals that match molecular beams, one of them RPBE), the mean absolute error was 0.41 eV (46% of the mean size) in rev-vdW-DF2, 0.50 (55%) in r²SCAN+rVV10, 0.35 (39%) in optB88-vdW and 0.16 (18%) in RPBE. On average rev-vdW-DF2 put the 7 from the gas 0.56 eV (77%) too low, the 5 splittings on the surface 0.29 eV (31%) too low and the 3 recombinations 0.28 eV (22%) too high. In rev-vdW-DF2, 29 differences between them of over 0.2 eV (0.87 on average) were 58% off, and 86% had the right sign. So rev-vdW-DF2 missed our pass mark (0.2 eV and 25%, with differences under 50% off and 85% right in sign). RPBE met it. Trends between faces are barely tested. No measured case had a halogen, a precursor or a large ligand, or was on Mo or a silicide. In all 26 whole reactions that were checked against tabulated enthalpies (of metal halides, carbonyls and RuO₄), all four methods put the way from the gaseous precursor to the film too far uphill, by a mean 1.6 to 1.9 eV a molecule (47% to 57% of the mean size). Their spread doesn't show this error, and how it's shared among the steps is unknown."], "members": [{"member": "RuAl(100)", "rev-vdW-DF2": 1.99, "r²SCAN+rVV10": 2.0, "optB88-vdW": 1.84, "RPBE": 1.89}, {"member": "RuAl(110)", "note": "Ru(CH3CH(CH2)CH3)Cl(CO)3* has a ligand that touches its Ru only by another atom than the usual C, which is 2.55 Å away. ", "rev-vdW-DF2": 1.93, "r²SCAN+rVV10": 2.17, "optB88-vdW": 1.78, "RPBE": 1.58}], "agreement": {"margin": 0.05, "all methods but RPBE": {"on_each_member's_sign": {"agree": 2, "disagree": 0}, "on_each_pair's_order": {"agree": 0, "disagree": 1}}, "all methods": {"on_each_member's_sign": {"agree": 2, "disagree": 0}, "on_each_pair's_order": {"agree": 0, "disagree": 1}}, "r²SCAN+rVV10 against rev-vdW-DF2": {"on_each_member's_sign": {"agree": 2, "disagree": 0}, "on_each_pair's_order": {"agree": 0, "disagree": 1}, "mean_difference": 0.125, "mean_absolute_difference_as_percent_of_the_mean_size": 6.4, "mean_absolute_difference_in_changes_between_members_as_percent_of_their_mean_size": 383.3}, "optB88-vdW against rev-vdW-DF2": {"on_each_member's_sign": {"agree": 2, "disagree": 0}, "on_each_pair's_order": {"agree": 1, "disagree": 0}, "mean_difference": -0.15, "mean_absolute_difference_as_percent_of_the_mean_size": 7.7, "mean_absolute_difference_in_changes_between_members_as_percent_of_their_mean_size": 0.0}, "RPBE against rev-vdW-DF2": {"on_each_member's_sign": {"agree": 2, "disagree": 0}, "on_each_pair's_order": {"agree": 1, "disagree": 0}, "mean_difference": -0.225, "mean_absolute_difference_as_percent_of_the_mean_size": 11.5, "mean_absolute_difference_in_changes_between_members_as_percent_of_their_mean_size": 416.7}}}]}